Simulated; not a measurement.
{"formula": "Cu2CdGeS4", "space_group": "Pmn2_1", "property": "the gap and the moments in HISS, a hybrid with two range separations", "method": {"name": "a middle-range hybrid, starting from the crystal as relaxed in r²SCAN", "program": "dft", "run_in": "HISS", "in_general": "HISS has exact exchange only at middle range (Lucero et al., 2012). Spin–orbit coupling and zero-point motion are left out. Allowing for those, in our tests it usually beat HSE06 in main-group semiconductors above 1.5 eV (tetrahedral ones mostly within 0.3), copper and silver halides, and wide-gap ionic crystals, though there it stays too narrow. Narrower gaps were too wide, and transition-metal oxides' by up to 3 eV. The DFT code gives the levels and the moments, and our own scripts find the band edges among them.", "caveats": ["The authors of HISS fitted its three parameters partly to the band gaps of a small set of solids, and this crystal may have been among them."]}, "notes": ["The DFT code calculated the crystal as relaxed in r²SCAN, with no atom moved, in HISS, which has exact exchange only at middle range, on PBE: at most 36%, where two electrons are 0.8 Å apart, and none where they meet or are far apart."], "structure": {"cell": {"a": 7.698, "b": 6.536, "c": 6.293}, "sites": [["Cu", "4b", 0.2494, 0.172, 0], ["Cd", "2a", 0, 0.3423, 0.498], ["Ge", "2a", 0, 0.6776, 0.9958], ["S", "2a", 0, 0.3451, 0.9027], ["S", "2a", 0, 0.7047, 0.3523], ["S", "4b", 0.2304, 0.8449, 0.863]], "relaxed_in": "r²SCAN", "starting_structure": "a measured one from the Crystallography Open Database"}, "values": {"band_gap_by_HISS_in_eV": 2.22, "excess_of_the_least_direct_gap_over_the_band_gap_by_HISS_in_eV": 0}, "notes_on_the_results": {"notes": ["Band gap (HISS): 2.22 eV, direct, at Γ. r²SCAN's own gap is 0.81 eV, and direct."]}, "run_times": {"this_calculation": ["HISS single point with band energies (16 atoms, 54 k-points, bands at 3 k-points): 6.4 min on 16 vCPUs (Intel Xeon)."]}}